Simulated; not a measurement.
{"formula": "La2ON", "space_group": "P-3m1", "property": "electric field gradients and quadrupole couplings", "method": {"name": "r²SCAN", "program": "dft", "known_error": "In our tests on 74 crystals, 83 quadrupole couplings of various elements lay typically 10% from the measured ones, and within 25% four times in five, though small ones can be far off."}, "notes": ["The gradients are for atoms at rest. Vzz is the tensor's principal value of largest size. A coupling is the size of eQVzz/h, for the isotope's tabulated quadrupole moment Q (Stone, IAEA, INDC(NDS)-0833, 2021)."], "caution": "Some of these results are doubtful; see the notes after them.", "values": {"sites": {"La": {"Vzz_1e21_V_per_m2": -7.65, "asymmetry": 0.0, "isotope": "139La", "quadrupole_coupling_size_MHz": 38.1, "highest_NQR_line_MHz": 8.17}, "O": {"Vzz_1e21_V_per_m2": -0.64, "asymmetry": 0.0, "isotope": "17O", "quadrupole_coupling_size_MHz": 0.397, "highest_NQR_line_MHz": 0.119}, "N": {"Vzz_1e21_V_per_m2": 0.2, "asymmetry": 0.0, "Vzz_axis": "along c", "isotope": "14N", "quadrupole_coupling_size_MHz": 0.098, "highest_NQR_line_MHz": 0.074}}}, "structure": {"cell": {"a": 3.613, "c": 6.231}, "sites": [["La", "2d", "1/3", "2/3", 0.2566], ["O", "1a", 0, 0, 0], ["N", "1b", 0, 0, 0.5]], "relaxed_in": "r²SCAN", "starting_structure": "a calculated one from the Alexandria database"}, "ground_state": {"method": "r²SCAN", "program": "dft", "energy_above_hull_meV_per_atom": 91, "magnetic_order": "none"}, "notes_on_the_results": {"notes": ["By Löwdin's projections, N's p orbital along the axis of Vzz holds 1.34 electrons, and the two across it 1.37 each on average. These counts move charge from anions to cations, so they compare only between sites with like neighbours, and to about 0.03 electron. In our tests an imbalance of under 0.2 electron followed the gradient poorly.", "At La and O, a coarser mesh of k-points may change the gradient by up to a quarter, or by 0.04 × 10²¹ V/m² where it is small.", "The remaining notes are on the crystal's structure and ground state.", "The crystal lies 91 meV per atom above another structure of this formula, one from Alexandria in space group R-3m."]}, "run_times": {"this_property": ["r²SCAN single point with electric field gradients, 2 runs (4 atoms): 11 s (6,591 k-points) and 17 s (17,298 k-points) on 16 vCPUs (Intel Xeon).", "r²SCAN single point (4 atoms, 3,564 k-points): 24 s on 4 vCPUs (Intel Xeon).", "Together these used 9.1 vCPU-minutes."]}}